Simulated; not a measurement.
{"formula": "V2O3F3", "space_group": "P1", "property": "magnetic ground state among collinear orders", "method": {"name": "r²SCAN+U (U = 1 eV on V)", "program": "dft", "known_error": "On oxides and halides with a U in our tests, it told rightly whether a magnet has a net moment or is an antiferromagnet in 158 of 184, missed measured ordered moments by 0.3 μB on average, and gave an order to 10 of 11 that really have none. Its competing phases and elements may have used any of our builds. Put on one zero, their energies agreed within 0.13 meV per atom in nine of ten, but about one magnetic run in fifty ended in another state."}, "notes": ["The moments are spins alone, and a site's is that within a sphere whose radius is about 0.4 of its atom's shortest bond.", "A label such as V2 counts that element's sites, in the structure's order.", "A U can give moments to a compound with one d electron that really has none, as it does the metal SrVO₃, and VO₂, whose ions really pair."], "caution": "Some of these results are doubtful; see the notes after them.", "values": {"magnetic_order": "antiferromagnetic", "kind_of_order_is_decided_in_this_method": true, "net_moment_μB_per_formula_unit": 0.0, "site_moments_μB": {"V2": [0.17, -0.17], "V3": [0.75, -0.75], "V5": [0.77, -0.77], "V6": [0.66, -0.66], "O1": [0.04, -0.04], "O4": [0.14, -0.14], "O6": [0.11, -0.11], "O8": [0.08, -0.08], "O9": [0.14, -0.14]}, "list_of_orders": [{"order": "the ground state's order (spins opposed in none of the V3–V5 pairs at 3.51 Å, none at 3.52 Å, all at 3.67 Å, none of the V3–V6 pairs at 5.11 Å and none of the V5–V6 pairs at 6.66 Å)", "energy_meV_per_magnetic_atom": -1.2}, {"order": "spins opposed in none of the V3–V5 pairs at 3.51 Å, none at 3.52 Å, all at 3.67 Å, none of the V3–V6 pairs at 5.11 Å and all of the V5–V6 pairs at 6.66 Å", "energy_meV_per_magnetic_atom": -1.2}, {"order": "parallel spins", "energy_meV_per_magnetic_atom": 0}, {"order": "spins opposed in all of the V3–V5 pairs at 3.51 Å, all at 3.52 Å, all at 3.67 Å, none of the V3–V6 pairs at 5.11 Å and none of the V5–V6 pairs at 6.66 Å", "energy_meV_per_magnetic_atom": 30}]}, "structure": {"cell": {"a": 5.133, "b": 5.17, "c": 12.953, "alpha": 90.33, "beta": 90.2, "gamma": 119.96}, "sites": [["V", "1a", 0, 0, 0], ["V", "1a", 0.0065, 0.8999, 0.4984], ["V", "1a", 0.2924, 0.5906, 0.6734], ["V", "1a", 0.3616, 0.6628, 0.1637], ["V", "1a", 0.6423, 0.2854, 0.8253], ["V", "1a", 0.6755, 0.2531, 0.3392], ["O", "1a", 0.2198, 0.8467, 0.5809], ["O", "1a", 0.2235, 0.2573, 0.0813], ["O", "1a", 0.4071, 0.9289, 0.2448], ["O", "1a", 0.4391, 0.3617, 0.7454], ["O", "1a", 0.6552, 0.8348, 0.0861], ["O", "1a", 0.7509, 0.0492, 0.413], ["O", "1a", 0.8913, 0.1746, 0.9214], ["O", "1a", 0.9014, 0.623, 0.4142], ["O", "1a", 1.0142, 0.514, 0.7522], ["F", "1a", 0.0748, 0.2716, 0.5773], ["F", "1a", 0.0837, 0.6829, 0.078], ["F", "1a", 0.3085, 0.0083, 0.9136], ["F", "1a", 0.3185, 0.1939, 0.4172], ["F", "1a", 0.5383, 0.5032, 0.2496], ["F", "1a", 0.5931, 0.9378, 0.748], ["F", "1a", 0.654, 0.7045, 0.577], ["F", "1a", 0.7375, 0.5958, 0.9213], ["F", "1a", 0.9799, 0.3628, 0.2393]], "relaxed_in": "r²SCAN+U (U = 1 eV on V)", "starting_structure": "a calculated one from the Materials Project"}, "ground_state": {"method": "r²SCAN+U", "program": "dft", "energy_above_hull_meV_per_atom": 13}, "notes_on_the_results": {"notes": ["By their coarse meshes of k-points, the list's energies can be several meV off.", "Another structure of this formula, one built by analogy in space group P-1, is large and not calculated here, and lies about 7 meV per atom below the crystal by learned potentials' estimate. The estimate rests on a structure that a learned potential relaxed, and DFT didn't.", "Spins are parallel out to 3.52 Å, and opposed in all of the V3–V5 pairs at 3.67 Å and in none of the V3–V6 pairs at 5.11 Å. That leaves out the V atoms with smaller moments. The spins form (010) layers 1.4 to 3.0 Å apart, two up and two down. The pairs that O or F bridges at over 140° are V–O–V at 3.49 to 3.69 Å (151 to 164°), 1/5 opposed; and V–F–V at 3.67 to 3.92 Å (141 to 166°), 2/3 opposed.", "This is the lowest state found from 34 collinear starts. The list's distances and energies, per magnetic atom, are from rougher runs with fewer k-points, on the structure relaxed from parallel spins. With the full k-points, and relaxed only where that promised a gain, this state lies 1.2 meV per magnetic atom below parallel spins. Relaxing this order promised next to no gain, so its structure is the one to which the parallel start relaxed. The list leaves out further states, from 0.0 up. The atoms that count as magnetic here are half of the V.", "The electrons with a U may settle in several states, and this is the lowest that a search found in this cell."]}}